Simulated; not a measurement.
{"material": "amorphous SiO₂/largely crystalline HfO₂ with an oxide layer of 50% Cs and 50% Hg", "family": "dipole layers between amorphous silica and largely crystalline hafnia", "design": {"dopant": "Hg", "codopant": "Cs", "share": 50}, "added_cations_1e14_per_cm2": {"Cs": 3.63, "Hg": 3.63}, "method": "Learned potentials made this structure. NEP89 quenched the two films, and PET-MAD relaxed them, and then, with every mass set to 25 u, melted the middle of the stack at 5000 K, held it at 3200 K for 4.5 ps, cooled it to 1400 K in 9 ps and then to 100 K, and relaxed it. r²SCAN at 500 eV (PAW, Γ point, dipole correction) then relaxed it for up to 12 steps, towards 0.12 eV/Å. Atoms tagged 0 stayed where the potentials put them, and those tagged 2 moved as one body. The undoped stacks' and crystalline oxides' values were calculated beforehand in the DFT code, with the same PAW files. A threshold shift is the vacuum step of a blank, which is the same stack with a layer of HfO₂, less this stack's.", "check_against_measurements": "This method missed its check: for six elements, differences between mean shifts were 0.32 V off, where 0.25 was allowed and predicting no change gives 0.44. That supports a large change's direction, and not its size. The other quantities are unchecked. No measured shift was compared for Cs. No measured shift was compared for Hg.", "limits": "There is no silicon channel, gate metal or fixed charge, and the layer was put at the interface by hand. The potentials have no explicit long-range electrostatics. PET-MAD's energies favour large dipoles more than r²SCAN's do, so it probably exaggerates differences between layers. The slab's free faces can set its gap. The melt's height is fixed by an assumed volume for each oxide, which the added thickness mostly repeats.", "note": "This is one small glass. Its step scatters from glass to glass by 0.6 to 1.2 V, depending on the layer, so only the mean of many is a prediction. A state's shares are as the DFT code divides it among the atoms, and another division would give other shares.", "zero_of_the_shifts": "The blank only adds HfO₂ to HfO₂, which should shift nothing, yet its vacuum step lies 0.26 ± 0.05 V from that of the stack with no layer, for an unknown cause. So the zero of these shifts is unsure by about that much, and those from the blank were mostly more negative than the measured ones.", "threshold_shift_of_all_cells_V": {"mean": -1.656, "standard_error": 0.107, "cells": 99, "mean_from_the_stack_with_no_layer": -1.392}, "r2SCAN": {"vacuum_step_hafnia_less_silica_eV": -1.698, "slab_gap_eV": 2.993, "highest_filled_state_shares": {"Si": 0.03, "O": 0.85, "Hf": 0.0, "Hg": 0.12, "Cs": 0.0}, "lowest_empty_state_shares": {"Si": 0.06, "O": 0.5, "Hf": 0.02, "Hg": 0.38, "Cs": 0.04}, "threshold_shift_V": 0.737, "largest_force_left_eV_per_angstrom": 0.65, "dopants": {"Cs": {"effective_coordination_number": 6.15, "oxygen_bond_angstrom": 3.184, "share_of_its_oxygens_on_Si": 0.7, "share_of_its_oxygens_on_Hf": 0.45}, "Hg": {"effective_coordination_number": 2.27, "oxygen_bond_angstrom": 2.06, "share_of_its_oxygens_on_Si": 0.78, "share_of_its_oxygens_on_Hf": 0.11}}, "Si_O_Si_bridges": 42, "oxygens_on_one_Si": 12, "O_O_bonds": 0}, "structure_from_the_learned_potentials": {"cell_angstrom": [10.5, 10.5, 30.0], "elements": "Si O Si O O Si Si O Si O O O O Si O Si O O O O Si O Si O O Si Si Si O O O O Si O O Si O O O Si O O O Si O Si O O O O O O O Si Si O O O O O O O Si Si Si O Si O O Si O O Hf Hf Hf Hf Hf O O O Hf Hf O Hf Hf O O O O O O Hf O O O O O O Hf Hf O Hf O O O O O O Hf O O O Hf O Hf O Hf Hf O O O O O Hf O Hf O O O O O Hf Hf O Hf Hf O O O O O O O O O Hg Hg Hg O O O O Cs O Cs Cs Cs Hg", "tags": "11110010100100000000010111100001010100101010001010110011000111111111001122212222211122112112121211111212111212122212112122121212122112212111212211111111111111", "positions_angstrom": [[7.484, 4.892, 9.102], [6.155, 0.63, 11.997], [6.634, 4.87, 11.736], [1.559, 1.314, 9.598], [0.617, 8.298, 5.863], [5.634, 7.336, 8.544], [6.442, 6.209, 16.976], [6.863, 6.361, 8.993], [9.815, 9.054, 11.786], [8.092, 10.269, 7.94], [0.619, 5.64, 5.999], [4.916, 8.043, 9.797], [3.835, 1.949, 5.373], [0.667, 4.243, 6.829], [4.625, 6.351, 7.718], [8.202, 0.136, 6.345], [4.425, 3.103, 7.614], [7.179, 9.641, 5.533], [0.771, 4.534, 8.427], [8.822, 2.155, 8.574], [4.677, 1.736, 8.453], [6.879, 4.025, 10.338], [8.435, 2.931, 7.207], [2.442, 9.145, 9.728], [7.425, 7.49, 16.812], [3.54, 5.699, 11.224], [4.571, 0.865, 11.551], [1.352, 7.004, 6.459], [7.817, 1.752, 6.222], [5.42, 7.312, 5.372], [9.778, 3.491, 6.507], [8.564, 9.842, 12.521], [3.579, 0.453, 6.016], [9.123, 7.874, 10.903], [2.006, 3.444, 6.396], [3.621, 8.565, 10.646], [9.753, 10.49, 5.865], [1.272, 7.04, 8.092], [3.252, 7.293, 11.622], [5.799, 8.831, 5.938], [4.118, 9.78, 11.576], [2.869, 7.014, 5.91], [3.774, 1.737, 12.58], [7.788, 0.97, 8.988], [6.238, 1.427, 8.777], [0.658, 9.84, 6.361], [8.996, 5.372, 9.388], [2.009, 0.063, 5.806], [0.441, 6.106, 10.602], [0.725, 9.852, 7.97], [8.192, 0.651, 10.471], [1.973, 9.374, 14.998], [3.978, 0.544, 7.594], [3.627, 3.347, 6.219], [9.294, 6.281, 10.694], [0.207, 8.498, 13.025], [5.976, 8.555, 7.531], [4.214, 4.76, 5.62], [7.401, 4.099, 7.73], [2.23, 0.669, 17.255], [0.193, 9.908, 10.742], [4.257, 1.565, 10.046], [7.788, 0.716, 12.02], [1.328, 5.848, 9.227], [0.889, 8.25, 14.504], [2.806, 4.502, 12.012], [1.23, 10.246, 9.501], [8.249, 1.943, 12.931], [4.566, 9.791, 5.455], [4.319, 6.324, 6.115], [2.871, 5.63, 9.704], [5.197, 5.64, 11.35], [6.796, 4.401, 23.097], [9.383, 2.648, 24.195], [4.133, 9.65, 24.188], [2.241, 4.388, 19.1], [9.386, 9.647, 24.193], [8.236, 0.901, 24.621], [5.387, 6.148, 22.612], [2.665, 6.15, 22.808], [1.549, 4.401, 23.099], [5.308, 6.374, 20.507], [6.609, 2.757, 18.839], [10.383, 2.549, 20.552], [9.382, 6.146, 24.195], [5.427, 4.403, 24.572], [1.277, 7.781, 20.986], [1.046, 6.112, 18.955], [0.177, 7.903, 24.561], [3.607, 2.946, 19.667], [2.889, 4.548, 17.217], [1.55, 7.901, 23.091], [1.45, 0.992, 20.964], [8.235, 4.401, 24.623], [4.341, 8.212, 19.986], [0.176, 4.396, 24.569], [8.764, 6.218, 18.951], [1.152, 4.406, 20.97], [2.52, 7.619, 19.387], [2.548, 1.106, 19.179], [4.472, 0.574, 19.646], [6.798, 7.896, 23.093], [2.525, 7.966, 17.426], [2.662, 2.653, 22.811], [6.608, 0.91, 21.044], [1.081, 2.661, 18.917], [6.31, 4.497, 20.786], [0.138, 2.643, 22.613], [5.46, 2.422, 20.351], [7.917, 6.146, 22.801], [6.615, 7.823, 21.034], [5.384, 2.659, 22.612], [6.8, 0.9, 23.093], [2.662, 9.651, 22.8], [0.054, 9.705, 20.413], [5.426, 0.902, 24.56], [8.457, 8.188, 18.449], [5.797, 9.649, 20.404], [8.236, 7.893, 24.621], [5.416, 1.885, 15.784], [7.912, 2.652, 22.806], [2.986, 7.904, 24.618], [9.445, 0.844, 20.318], [4.133, 2.652, 24.198], [1.83, 9.63, 19.283], [1.547, 0.9, 23.094], [1.489, 6.723, 14.458], [2.986, 0.899, 24.619], [6.045, 6.091, 18.626], [0.135, 9.652, 22.608], [5.427, 7.901, 24.564], [1.251, 9.404, 17.01], [7.524, 4.508, 18.983], [2.986, 4.404, 24.628], [4.135, 6.151, 24.197], [10.219, 6.135, 20.452], [5.385, 9.646, 22.605], [6.988, 9.405, 18.881], [10.048, 9.373, 18.258], [9.148, 4.117, 20.196], [0.142, 6.146, 22.614], [9.337, 8.087, 20.42], [0.176, 0.896, 24.567], [7.909, 9.648, 22.811], [8.105, 5.783, 11.757], [4.267, 3.303, 16.487], [3.214, 6.413, 15.465], [2.225, 2.818, 10.883], [5.214, 6.38, 15.966], [7.291, 4.813, 16.942], [10.359, 8.404, 15.765], [3.474, 5.813, 19.945], [1.666, 1.712, 14.302], [6.534, 4.378, 13.216], [5.059, 9.722, 16.6], [6.143, 7.959, 13.204], [9.19, 5.29, 14.664], [6.622, 2.345, 14.23]]}, "structure_after_r2SCAN": {"cell_angstrom": [10.5, 10.5, 30.0], "elements": "Si O Si O O Si Si O Si O O O O Si O Si O O O O Si O Si O O Si Si Si O O O O Si O O Si O O O Si O O O Si O Si O O O O O O O Si Si O O O O O O O Si Si Si O Si O O Si O O Hf Hf Hf Hf Hf O O O Hf Hf O Hf Hf O O O O O O Hf O O O O O O Hf Hf O Hf O O O O O O Hf O O O Hf O Hf O Hf Hf O O O O O Hf O Hf O O O O O Hf Hf O Hf Hf O O O O O O O O O Hg Hg Hg O O O O Cs O Cs Cs Cs Hg", "tags": "11110010100100000000010111100001010100101010001010110011000111111111001122212222211122112112121211111212111212122212112122121212122112212111212211111111111111", "positions_angstrom": [[7.428, 4.865, 9.097], [6.02, 0.832, 11.961], [6.617, 4.89, 11.694], [1.479, 1.28, 9.705], [0.617, 8.298, 5.863], [5.634, 7.336, 8.544], [5.356, 5.255, 16.524], [6.863, 6.361, 8.993], [9.444, 8.922, 11.398], [8.092, 10.269, 7.94], [0.619, 5.64, 5.999], [4.852, 8.007, 9.781], [3.835, 1.949, 5.373], [0.667, 4.243, 6.829], [4.625, 6.351, 7.718], [8.202, 0.136, 6.345], [4.425, 3.103, 7.614], [7.179, 9.641, 5.533], [0.771, 4.534, 8.427], [8.822, 2.155, 8.574], [4.677, 1.736, 8.453], [6.763, 4.026, 10.315], [8.435, 2.931, 7.207], [2.363, 9.131, 9.822], [6.258, 6.597, 16.416], [3.509, 5.72, 11.26], [4.445, 0.875, 11.52], [1.352, 7.004, 6.459], [7.817, 1.752, 6.222], [5.42, 7.312, 5.372], [9.778, 3.491, 6.507], [8.264, 9.665, 12.264], [3.579, 0.453, 6.016], [8.847, 7.838, 10.345], [2.006, 3.444, 6.396], [3.598, 8.551, 10.672], [9.753, 10.49, 5.865], [1.272, 7.04, 8.092], [3.219, 7.298, 11.672], [5.799, 8.831, 5.938], [4.143, 9.76, 11.57], [2.869, 7.014, 5.91], [3.492, 1.641, 12.528], [7.788, 0.97, 8.988], [6.238, 1.427, 8.777], [0.658, 9.84, 6.361], [8.962, 5.182, 9.42], [2.009, 0.063, 5.806], [0.365, 6.167, 10.552], [0.725, 9.852, 7.97], [8.115, 0.8, 10.517], [1.135, 8.562, 14.727], [3.978, 0.544, 7.594], [3.627, 3.347, 6.219], [9.212, 6.265, 10.587], [-0.292, 8.012, 12.519], [5.976, 8.555, 7.531], [4.214, 4.76, 5.62], [7.401, 4.099, 7.73], [1.009, -0.185, 16.835], [-0.001, 9.868, 10.632], [4.191, 1.599, 10.023], [7.653, 0.723, 12.07], [1.3, 5.861, 9.227], [0.088, 7.543, 14.022], [2.795, 4.522, 12.071], [1.163, 10.223, 9.51], [8.161, 1.651, 13.22], [4.566, 9.791, 5.455], [4.319, 6.324, 6.115], [2.832, 5.628, 9.75], [5.163, 5.651, 11.446], [5.477, 3.479, 22.638], [8.064, 1.726, 23.737], [2.814, 8.728, 23.73], [0.971, 3.461, 18.581], [8.066, 8.726, 23.734], [6.917, -0.021, 24.162], [4.068, 5.227, 22.154], [1.346, 5.228, 22.349], [0.23, 3.479, 22.641], [4.043, 5.449, 20.022], [5.273, 1.849, 18.376], [9.115, 1.62, 20.093], [8.063, 5.225, 23.736], [4.108, 3.482, 24.113], [-0.006, 6.848, 20.521], [-0.246, 5.167, 18.477], [-1.142, 6.981, 24.103], [2.312, 2.038, 19.232], [1.548, 3.446, 16.68], [0.23, 6.979, 22.633], [0.16, 0.065, 20.521], [6.916, 3.479, 24.165], [3.037, 7.281, 19.601], [-1.143, 3.474, 24.111], [7.456, 5.311, 18.618], [-0.12, 3.491, 20.512], [1.247, 6.682, 18.922], [1.273, 0.215, 18.743], [3.182, -0.332, 19.195], [5.479, 6.974, 22.635], [1.265, 7.022, 16.989], [1.343, 1.731, 22.353], [5.3, -0.011, 20.591], [-0.207, 1.746, 18.462], [5.036, 3.574, 20.352], [-1.181, 1.721, 22.155], [4.16, 1.509, 19.905], [6.598, 5.225, 22.343], [5.342, 6.908, 20.553], [4.065, 1.737, 22.154], [5.481, -0.021, 22.635], [1.343, 8.729, 22.342], [-1.208, 8.792, 19.952], [4.106, -0.02, 24.102], [7.146, 7.294, 18.135], [4.481, 8.736, 19.938], [6.917, 6.972, 24.162], [4.665, 1.387, 15.264], [6.593, 1.73, 22.348], [1.667, 6.982, 24.16], [8.18, -0.082, 19.815], [2.814, 1.73, 23.739], [0.55, 8.722, 18.814], [0.228, -0.022, 22.635], [0.596, 5.992, 13.927], [1.667, -0.023, 24.161], [4.814, 5.146, 18.136], [-1.184, 8.73, 22.149], [4.108, 6.979, 24.106], [0.068, 8.525, 16.579], [6.274, 3.548, 18.567], [1.666, 3.482, 24.17], [2.816, 5.229, 23.739], [8.964, 5.202, 20.011], [4.066, 8.724, 22.146], [5.651, 8.532, 18.403], [8.772, 8.368, 17.774], [7.877, 3.166, 19.764], [-1.177, 5.224, 22.156], [8.059, 7.198, 20.034], [-1.143, -0.026, 24.109], [6.59, 8.726, 22.353], [8.049, 5.821, 11.724], [3.169, 2.466, 15.985], [2.364, 5.648, 14.748], [2.142, 2.854, 10.913], [4.189, 5.214, 15.438], [6.268, 3.906, 16.55], [9.354, 7.66, 15.096], [2.231, 4.879, 19.389], [0.701, 0.806, 13.613], [6.648, 4.232, 13.128], [3.873, 9.262, 16.015], [6.523, 7.789, 13.635], [9.004, 4.118, 14.987], [5.706, 2.582, 14.002]]}, "run_times": ["melt and quench of 2 cells with the learned potential PET-MAD, 64 runs (158 atoms): 2,548 to 8,130 s each on 4 vCPUs (AMD EPYC, Intel Xeon).", "r²SCAN relaxation, 119 runs (158 atoms): 164 to 1,508 s each on 16 vCPUs (AMD EPYC, Intel Xeon).", "HSE06 single point, 3 runs (158 atoms): 474 to 675 s each on 16 vCPUs (AMD EPYC)."]}